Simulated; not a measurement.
{"formula": "Fr2NaScF6", "space_group": "Fm-3m", "property": "refractive index and optical absorption", "method": {"name": "r²SCAN by independent particles, moved to HSE06's gap, without excitons, local fields, phonons or spin–orbit coupling", "program": "dft", "known_error": "In our tests on 54 crystals with direct gaps over 1.2 eV, it missed the refractive index measured below the gap by 3% on average, while Abbe numbers were about a quarter too high, and absorption near the edge was often only half the measured."}, "notes": ["The onsets rest on HSE06's gap, which is too narrow in such halides, and leave out excitons, which lower a real edge and so take back part of that error. In our tests on five, that gap lay from 1.5 eV under the measured edge of absorption to 0.3 above it.", "Coordinates of k are in the reciprocal axes of the conventional cell.", "The remaining notes are on the crystal's structure and ground state.", "Nearly all the compounds of Fr from which the hull is built are copies of like elements' compounds, so a missing competing phase is likelier than usual.", "The gap of a halide in r²SCAN is typically 25 to 35% too narrow, by our tests.", "With spin–orbit coupling a gap in r²SCAN is usually too narrow, so it needn't be nearer the real one than the gap without."], "caution": "Some of these results are doubtful; see the notes after them.", "structure": {"cell": {"a": 8.962}, "sites": [["Fr", "8c", 0.25, 0.25, 0.25], ["Na", "4a", 0, 0, 0], ["Sc", "4b", 0.5, 0.5, 0.5], ["F", "24e", 0.2725, 0, 0]], "relaxed_in": "r²SCAN", "starting_structure": "a guess, made by putting other elements into another crystal's structure, with its cell estimated from like compounds, by learned potentials and a fit to DFT's volumes"}, "values": {"refractive_index_at_long_wavelengths": 1.56, "electronic_permittivity": 2.42, "refractive_index_at_589_nm": 1.57, "abbe_number": 80, "onset_of_direct_absorption_at_1_per_μm_eV": 8.76, "onset_above_band_gap_eV": 0.02, "onset_of_direct_absorption_at_10_per_μm_eV": 8.81, "direct_absorption_at_589_nm_per_μm": 0, "efficiency_of_an_ideal_solar_cell_0.5_μm_thick_by_direct_absorption_percent": 0.0}, "ground_state": {"method": "r²SCAN", "program": "dft", "energy_above_hull_meV_per_atom": 0, "magnetic_order": "none"}, "notes_on_the_results": {"notes": ["Every transition is moved up by 1.25 eV, which makes the least direct gap 8.76 eV, as in HSE06. That is also its band gap, to within 0.02 eV.", "The transition across r²SCAN's least direct gap, at a point near k = (0.21, 0.21, 0), is weak: its Kane energy 2|p|²/m is 0.14 eV, as a mean over polarisations. That is summed over the 3 transitions within about 0.03 eV of the lowest. The first transition at that point whose mean Kane energy is 1 eV or more lies 0.60 eV higher. But absorption is strong just above that gap, so the transition across the least direct gap doesn't describe the edge.", "Up to 16 eV, the mean ε₂, smoothed by 0.1 eV, has peaks of 3.0 at 9.4 eV, 4.4 at 12.0 eV and 4.2 at 14.5 eV.", "Spin–orbit coupling, which is left out, narrows the least direct gap by 0.62 eV, and may move the onsets by as much."]}, "run_times": {"this_property": ["HSE06 single point with band energies (10 atoms, 3×3×3 k-mesh, bands at 5 k-points): 8 s on 16 vCPUs (AMD EPYC).", "r²SCAN single point with independent-particle optics, 2 runs (10 atoms, 5×5×5 k-mesh): 4 s (1 k-point for the optics, 34 empty bands) and 96 s (50 empty bands, k·p interpolation between the k-points) on 4 vCPUs.", "Together these used 8.8 vCPU-minutes."]}}